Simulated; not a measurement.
{"formula": "Hf2ON2", "space_group": "P1", "property": "point defect", "of": {"defect": "Fe on Hf's site", "site": ["Hf", "1a", 0.5329, 0.755, 0.7152]}, "method": {"name": "r²SCAN supercell at one k-point, searched from several starting structures in PBEsol, relaxed in VASP, given its energies by single points in our DFT code, corrected for its size, and set against HSE06's band edges", "program": "VASP 6.6.1 for the supercells' structures, with our DFT code for their energies, our DFT code for the band edges and the permittivity, and pydefect 0.10.1 for the correction", "known_error": "Twenty-nine levels of Ti to Cu, nearly all in tetrahedral semiconductors, were 0.2 eV from measured ones on average, but both in gaps of over 3.5 eV were 0.8 too high; formation energies were 0.5 eV off for Schottky and Frenkel pairs, nearly all in halides, and a like calculation of neutral oxygen vacancies was 0.8 eV off. All those tests but the oxygen vacancies' had VASP's energies for the supercells, and not our DFT code's. The cells weren't relaxed again in our DFT code, which would usually change the energies only slightly. A capture's relaxation and emission peak are more sensitive to that."}, "notes": ["Charges from +4 to −4 were calculated, in a supercell of 80 atoms whose images lie 10.0 Å apart. There, at one mean-value k-point, away from Γ, VASP relaxed 50 defect structures with PBEsol, and then, with r²SCAN, the best at each charge that the defect held. A relaxation stops, often at its first step in the second functional, once it is predicted to gain under 4 meV more in the first or 8 meV in the second, and that gain is counted. One that runs out of steps may have up to 50 meV left. The size correction (after Kumagai and Oba) uses a static permittivity of 23 to 25 by axis. Of three sites it is on the one that is lowest at a charge of −2, by 0.02 and 0.48 eV in PBEsol. Its other charges were started only there, and on another site its levels may differ. Of the 16 sites that Hf has, only three were calculated.", "N₂ and O₂ are taken as no richer than at 1000 K and 1 bar, and all else is at 0 K.", "The remaining notes are on the crystal's structure and ground state.", "The gap in r²SCAN is typically 20 to 30% too narrow, by our tests."], "caution": "Some of these results are doubtful; see the notes after them.", "values": {"host_band_gap_eV": 3.17, "stable_charges": [1, 0, -1, -2], "further_charges_may_be_stable": true, "transition_levels": [{"charges": "+1/0", "above_valence_band_eV": 0.39, "below_conduction_band_eV": 2.77}, {"charges": "0/-1", "above_valence_band_eV": 0.96, "below_conduction_band_eV": 2.21}, {"charges": "-1/-2", "above_valence_band_eV": 2.15, "below_conduction_band_eV": 1.02}], "formation_energy_with_fermi_level_at_valence_band_top_eV": {"+2": 3.77, "+1": 3.1, "0": 3.5, "-1": 4.45, "-2": 6.61, "-3": 9.99, "-4": 13.58}, "formation_energy_with_fermi_level_in_mid_gap_eV": 2.87, "growth_for_these_energies": {"favours_the_defect": "most", "chemical_potentials_from_elements_at_0_K_eV": {"Fe": 0.0, "Hf": -3.0}, "in_equilibrium_with": ["elemental Fe", "N₂ gas at 1000 K and 1 bar", "solid Hf₃O₃N₂ from our own calculations"]}, "unpaired_electrons": {"+1": 3, "0": 4, "-1": 5, "-2": 4}, "capture_of_a_carrier": {"charge_before": -2, "captures": "hole", "zero_phonon_line_eV": 2.15, "relaxation_energy_eV": 0.7, "mean_phonon_energy_meV": 54, "huang_rhys_factor": 13.1, "classical_barrier_to_nonradiative_capture_eV": 0.74, "emission_peak_if_radiative_eV": 1.45, "emission_width_at_300_K_eV": 0.52}}, "structure": {"cell": {"a": 8.689, "b": 8.705, "c": 8.704, "alpha": 109.6, "beta": 109.45, "gamma": 109.24}, "sites": [["Hf", "1a", 0, 0, 0], ["Hf", "1a", 0.0036, 0.509, 0.5024], ["Hf", "1a", 0.0485, 0.2622, 0.7332], ["Hf", "1a", 0.2193, 0.4714, 0.1884], ["Hf", "1a", 0.2426, 0.21, 0.4716], ["Hf", "1a", 0.2614, 0.7278, 0.9696], ["Hf", "1a", 0.2842, 0.9717, 0.7633], ["Hf", "1a", 0.4716, 0.1842, 0.2251], ["Hf", "1a", 0.4976, 0.427, 0.9391], ["Hf", "1a", 0.5028, 0.9376, 0.4332], ["Hf", "1a", 0.5329, 0.755, 0.7152], ["Hf", "1a", 0.7135, 0.4679, 0.6879], ["Hf", "1a", 0.7543, 0.712, 0.4826], ["Hf", "1a", 0.7638, 0.2411, 0.983], ["Hf", "1a", 0.7929, 0.9817, 0.2628], ["Hf", "1a", 0.966, 0.6921, 0.2267], ["O", "1a", 0.2181, 0.737, 0.2147], ["O", "1a", 0.2675, 0.2728, 0.2509], ["O", "1a", 0.4764, 0.4942, 0.7071], ["O", "1a", 0.5198, 0.995, 0.7045], ["O", "1a", 0.7063, 0.6915, 0.2039], ["O", "1a", 0.7351, 0.9845, 0.0087], ["O", "1a", 0.7841, 0.9939, 0.5165], ["O", "1a", 0.9798, 0.4867, 0.7519], ["N", "1a", 0.0088, 0.2545, 0.4631], ["N", "1a", 0.023, 0.7732, 0.5079], ["N", "1a", 0.0232, 0.9498, 0.2317], ["N", "1a", 0.2067, 0.9504, 0.9643], ["N", "1a", 0.2442, 0.1803, 0.7019], ["N", "1a", 0.2885, 0.71, 0.7361], ["N", "1a", 0.2988, 0.4987, 0.9874], ["N", "1a", 0.4777, 0.6789, 0.4401], ["N", "1a", 0.4879, 0.1847, 0.4888], ["N", "1a", 0.5248, 0.9567, 0.2013], ["N", "1a", 0.5279, 0.2348, 0.0209], ["N", "1a", 0.7202, 0.4496, 0.4306], ["N", "1a", 0.7634, 0.4649, 0.9413], ["N", "1a", 0.7921, 0.7531, 0.7483], ["N", "1a", 0.9758, 0.2032, 0.9232], ["N", "1a", 0.9959, 0.4529, 0.2464]], "relaxed_in": "r²SCAN", "starting_structure": "a calculated one from the Materials Project"}, "ground_state": {"method": "r²SCAN", "program": "our DFT code", "energy_above_hull_meV_per_atom": 0, "magnetic_order": "none"}, "notes_on_the_results": {"notes": ["Aligned by the mean electrostatic potential, HSE06's valence-band top lies 0.46 eV below r²SCAN's, and its conduction-band bottom 0.25 eV above r²SCAN's, whose gap is 2.45 eV with the supercell's settings. These values leave out spin–orbit coupling, which hardly changes the ground state's gap. Unless it is said below, a deep level stays put while those edges move, so its depth changes by that edge's shift.", "The formation energies and levels are from single points in our DFT code with r²SCAN, at the same k-point, on the structures that VASP relaxed: the perfect cell's and the defect's at charges of +2, +1, 0, −1, −2, −3 and −4. The elements' energies are our DFT code's too, as the chemical potentials are. The structures, the spins, the orbitals that decide which states count and the relaxation that follows a capture are VASP's. So are r²SCAN's own gap and band edges above, and the energy by which the perfect crystal traps a carrier, which therefore compares only roughly with the energies here. Any other structure's energy is VASP's, plus the two codes' difference at the nearest of those charges.", "At a charge of −2, with four unpaired electrons and 91% of the atoms' spin on one Fe, it has 3 N at 1.99 to 2.32 Å and 1 O at 2.08 Å, where Hf had 3 N at 2.09 to 2.18 Å and 3 O at 2.13 to 2.21 Å (of which 2 O are now 2.46 to 3.03 Å away), and lies 0.5 Å off the site. At a charge of −1, with five unpaired electrons and 83% of the atoms' spin on one Fe, it has 3 N at 1.94 to 2.12 Å and 2 O at 2.10 to 2.26 Å, where Hf had 3 N at 2.09 to 2.18 Å and 3 O at 2.13 to 2.21 Å (of which 1 O is now 2.78 Å away), and lies 0.3 Å off the site. At a charge of 0, with four unpaired electrons and 86% of the atoms' spin on one Fe, it has 3 N at 1.85 to 1.99 Å and 2 O at 2.08 to 2.36 Å, where Hf had 3 N at 2.09 to 2.18 Å and 3 O at 2.13 to 2.21 Å (of which 1 O is now 2.67 Å away). At a charge of +1, with three unpaired electrons and 86% of the atoms' spin on one Fe, it has 3 N at 1.79 to 2.02 Å and 2 O at 1.98 to 2.06 Å, where Hf had 3 N at 2.09 to 2.18 Å and 3 O at 2.13 to 2.21 Å (of which 1 O is now 2.80 Å away), and lies 0.3 Å off the site.", "At a charge of −2 the defect can capture a hole from the valence-band top, which frees 2.15 eV. The atoms then move, by 2.2 amu^½ Å in mass-weighted distance, and give 0.70 eV to phonons, so the emission peaks at 1.45 eV. Of that relaxation, 0.20 eV is the correction for the cell's size, mostly for the ions' polarisation beyond it. The motion and its forces are only those within the cell. By the forces that set off that motion, the phonons' mean energy is 54 meV, and so the Huang–Rhys factor is 13. That makes the band 0.46 eV wide at half its height in the cold, and 0.52 eV at 300 K. The two states' parabolas cross 0.74 eV up, which is the classical barrier to capture without light. Any error in HSE06's gap passes into these energies. Stiff modes rule the phonons' mean energy, so the Huang–Rhys factor is a lower bound. This isn't the light of a transition within Fe's own d or f shells, which wasn't calculated. The hole is taken from its band's edge, though by this method it first traps itself in this crystal, by perhaps 0.23 eV, which would lower the zero-phonon line by as much. In our tests in GaN, this method's emission peaks were 0.15 to 0.9 eV too low.", "At a charge of +2 at least one starting structure didn't settle, or rearranged the whole cell, and is left out. Where Fe has a partly filled d or f shell, its levels are less sure, since r²SCAN misplaces such a shell. At a charge of +2 a state with two unpaired electrons lay lowest in PBEsol, but had some of its charge in a band. So the one that was kept, with no unpaired electrons, may be an excited state, and that charge more stable than it seems.", "At a charge of +2, where it isn't stable, the last carriers may be the band's own, which only so small a cell holds near the defect. The level (+1/0) lies inside r²SCAN's own valence band, and would leave the gap if it moved with that edge to HSE06's. By this method, the last hole at a charge of +1 is bound hardly more deeply, if at all, than one that traps itself in the perfect crystal, which gains perhaps 0.23 eV with its self-interaction avoided. So it may belong or pass to the host, and that charge may not be stable. Only the nearest neighbours are listed, so longer bonds may be left out. HSE06 often makes so wide a gap too narrow, by a few tenths of an eV or, in the widest, by over 2 eV, so levels may lie further from one edge or both than is given, and one just inside the true gap may be missed. The edges' error also passes into the formation energies of charged states, and of those with a shallow or localised carrier.", "Another form of this crystal is 2 meV per atom lower, so this one may be unstable to a distortion that this supercell can't hold."]}, "run_times": {"this_property": ["Our DFT code, r²SCAN single point (40 atoms, 3×3×3 k-mesh): 23 s on 16 vCPUs (AMD EPYC).", "Our DFT code, HSE06 single point with band energies (40 atoms, 3×3×3 k-mesh, bands at 1 k-point): 13 min on 32 vCPUs (Intel Xeon).", "Our DFT code, r²SCAN single point with band energies (40 atoms, 48 k-points, bands at 4 k-points): 51 s on 16 vCPUs (AMD EPYC).", "Our DFT code, r²SCAN DFPT Γ-point phonons, permittivity and Born charges with their ground state (40 atoms, 3×3×3 k-mesh, further k-points of its own for the field's response): 11 min on 16 vCPUs (AMD EPYC).", "pydefect, finite-size charge corrections, 57 runs: 2 to 3 s each on 4 vCPUs, summing to 2.2 min.", "Our DFT code, r²SCAN single point, 8 runs (80 atoms, 1 k-point): from 29 s to 5.7 min (spin-polarised, charged cell) on 4 vCPUs (Intel Xeon), summing to 24 min.", "Its runs, timed or not, include those on the perfect crystal, and any on an element, but not those behind its hull of competing phases."]}}